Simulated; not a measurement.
{"formula": "SrAuScSe3", "space_group": "Cmcm", "property": "spin–orbit splittings at the band edges", "method": {"name": "r²SCAN with spin–orbit coupling", "program": "dft", "known_error": "In our tests on 11 semiconductors with no atom heavier than tellurium, r²SCAN's split-off energies were typically 5% under the measured ones (in Carrier and Wei, arXiv:cond-mat/0403409), while its gaps are usually too narrow, and its spin splittings have had only one test against measurement (Sakano et al., arXiv:1205.3005)."}, "notes": ["The bands, and so the gap, were made self-consistent with spin–orbit coupling, with no atom moved.", "The crystal has an inversion, which with time reversal keeps every level twofold, so no band's spins are split.", "Coordinates of k are in the reciprocal axes of the conventional cell.", "The remaining notes are on the crystal's structure and ground state.", "The gap in r²SCAN is typically 20 to 30% too narrow, by our tests."], "caution": "Some of these results are doubtful; see the notes after them.", "structure": {"cell": {"a": 4.047, "b": 13.608, "c": 10.474}, "sites": [["Sr", "4c", 0, 0.2427, 0.25], ["Au", "4c", 0, 0.5415, 0.25], ["Sc", "4a", 0, 0, 0], ["Se", "4c", 0, 0.9155, 0.25], ["Se", "8f", 0, 0.3633, 0.5421]], "relaxed_in": "r²SCAN", "starting_structure": "a calculated one from the Open Quantum Materials Database"}, "values": {"r²SCAN_gap_without_the_coupling_eV": 1.19, "r²SCAN_gap_with_the_coupling_eV": 1.14, "valence_top_at": "Γ", "conduction_bottom_at": "zone-boundary point k = (0, 1, 0)", "valence_spin_splitting_meV": 0, "valence_spin_splitting_coefficient_α_eV_Å": 0, "conduction_spin_splitting_meV": 0, "conduction_spin_splitting_coefficient_α_eV_Å": 0}, "ground_state": {"method": "r²SCAN", "program": "dft", "energy_above_hull_meV_per_atom": 109, "magnetic_order": "none"}, "notes_on_the_results": {"notes": ["Without the coupling, the valence edge at Γ has three levels within 379 meV. With it, the second pair of levels there lies 161 meV lower than the first, and the third 467 meV lower. The closest fit to one threefold level has a split-off energy of 232 meV. That doesn't count as a value, since levels so far apart may be unrelated, and fit by chance.", "Without the coupling, the conduction edge isn't a threefold level that lies clear of the other bands, so it gets no split-off energy."]}, "run_times": {"this_property": ["r²SCAN+SOC single point with band energies (12 atoms, 48 k-points, with a search for the band edges over many further k-points): 20 s on 16 vCPUs (Intel Xeon)."]}}